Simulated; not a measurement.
{"film": "amorphous In–Ga–Zn oxide (In:Ga:Zn = 1:3:6)", "defect": "an oxygen vacancy", "method": "Plane-wave PAW DFT in VASP 6.6.1, with the potentials In_d, Ga_d_GW, Zn, O and H, at 450 eV, in a periodic amorphous cell of about 72 metal atoms, made self-consistent at the one k-point (¼, ¼, ¼). Each run begins with a rough one in PBEsol, which in a charged cell gives a BRMIX warning, as it starts from neutral atoms. Every run is a single point at a structure that r²SCAN relaxed in our DFT code, in a cell that a learned potential had quenched. A defect's structure is a minimum from a search about one site. It needn't be the lowest there, nor its charge the stable one. The cell has one defect for about 100 O, and a uniform background cancels any charge. Its O are matched to the perfect film's by the least movement, which also names any vacant site, and a distance from the defect is from the nearest of that site and its H. The O K edge is the absorption of X-rays by one O's 1s electron, in the dipole approximation, as the mean of three polarisations. The cell is made self-consistent, without spin, with a whole 1s electron or half of one taken from that O and from the cell, in the meta-GGA r²SCAN or LAK. With that density held, the empty levels are found at four special k-points. A line's energy is its level, plus the cost in total energy of the whole hole in the same functional, plus one constant for each method, which puts crystalline ZnO's highest peak at 537.6 eV, the median of seven published spectra, which span 1.1 eV. Lines are Gaussians, 1 eV wide at half height, and there are no vibrations or excitations of a second electron. Everything is for 528 to 548 eV. The edge is where the cross-section first reaches 0.25 Mb, the mean energy is weighted by it, and a peak is a maximum that stands out by 3% of the highest. An initial-state shift is the depth of r²SCAN's 1s level with no hole, less the mean in the perfect cell. For that, the levels of the half of the atoms that lie furthest from the defect are aligned with the perfect cell's. The O is the hydroxyl's, or at a vacancy the one within 4 Å whose level the vacancy changes most, up or down. It's compared with the O at the same site of the perfect film. A film's spectrum would be the mean over all its O. The initial-state shifts aren't corrected for the charged defect's periodic images or background. In, Ga and Zn count as bonded to O within 2.65, 2.35 and 2.5 Å, and to H within 2.45, 2.2 and 2.25, and H to O within 1.3.", "film's_making": "The film is modelled by 8 cubic, periodic and stoichiometric cells of 154 atoms, with no surface and no hydrogen of their own. A learned potential cooled each from a melt, at 10 K/ps from 1,900 to 700 K, at no pressure. r²SCAN relaxed the cells to zero pressure, though a cube keeps a shear stress of about 1 GPa, and aged them: it put a vacancy (neutral, and +2) or a proton at each O, or a hydride beside each metal atom, relaxed, undid that and relaxed again, and kept any form that was over 0.04 eV lower with no O–O or metal–metal bond. A wider search can still find lower ones. A sputtered or ALD film isn't made so, and its structure may differ.", "known_errors": "At three sites in r²SCAN with a whole hole, a 3×3×3 mesh in place of the four k-points changed the cross-section by 1% on average, and moved the edge and peaks by at most 0.1 eV, though a faint peak can come or go. No larger cell was tried, and no second code has repeated a spectrum.", "lab_check": "Six measured peaks of crystalline β-Ga₂O₃, In₂O₃ and Mg(OH)₂ were compared with our nearest ones. On the scale that we had fixed beforehand, from the highest peaks of ZnO and MgO, r²SCAN's with a whole hole were 1.0 eV off on average, or 30% of the peaks' spacing, which misses our bar of 15%. That matched different peaks of MgO, so after seeing the spectra we set the scale here on ZnO alone. On it the miss is 0.5 eV (15%) with a whole hole in either functional, which is no fresh test. Half a hole does as well on the oxides, but gives no separate first peak in the hydroxide. The heights weren't checked, and we found no measured spectrum of a film like these or of a defect.", "series": "O K edges: oxygen vacancies in amorphous In–Ga–Zn oxide (In:Ga:Zn = 1:3:6)", "cell": {"name": "cell 4, site 70", "atoms_with_no_defect": "In7 Ga21 Zn42 O84", "side_Å": 12.47, "film's_density_g/cm³": 5.44}, "charge": "+2", "metals_about_the_vacant_site_in_the_perfect_film": "GaZn2", "atoms_within_4_Å_of_the_defect_or_described_below,_by_their_numbers_in_this_cell,_xyz_in_Å": "the vacant site: 0.00 0.00 0.00; Zn 61: -0.20 1.80 -0.48; O 148: -1.12 1.18 1.18; Ga 22: -0.19 0.02 2.37; Zn 68: -0.49 -2.11 -1.21; O 152: 0.98 1.09 -2.03; O 78: -1.84 -1.87 -0.02; Ga 15: 2.21 -0.29 -1.67; O 139: 1.31 -1.91 -1.72; O 141: -0.67 -1.70 2.44; O 108: 1.48 0.97 2.56; O 150: 3.11 0.24 -0.13; O 87: 1.40 2.85 0.14; O 140: -1.25 -1.21 -2.92; Zn 39: -3.07 1.67 0.67; Zn 66: -3.33 -1.26 -1.00; Ga 10: 1.72 2.74 1.95; O 84: -1.12 3.51 -1.06; O 110: 2.62 -2.02 1.96; Zn 30: -1.90 -2.98 1.54; Zn 53: 2.20 2.78 -1.81", "about_this_form": ["A wider search in r²SCAN has since found a lower form at this site and charge."], "O": "atom 78", "is": "the most changed O within 4 Å", "neighbours_(and_how_many_O_each_metal_has)": "Zn at 1.82 Å (4 O), Zn at 1.89 Å (4 O), Zn at 1.91 Å (4 O)", "from_the_defect_Å": 2.63, "in_the_perfect_film": "Ga at 1.91 Å (4 O), Zn at 1.93 Å (4 O), Zn at 2.01 Å (4 O), Zn at 2.11 Å (4 O)", "moved_from_there_Å": 0.58, "initial-state_shift_in_r²SCAN_eV": -0.8, "of_which_the_change_from_the_perfect_film_eV": -0.86, "absorption_in_the_perfect_film": {"cross-section_in_Mb_at_every_0.5_eV_from_528_eV": {"r²SCAN, whole hole": "0.00 0.00 0.00 0.00 0.00 0.00 0.01 0.04 0.13 0.29 0.51 0.79 1.06 1.19 1.01 0.71 0.63 0.66 0.72 0.82 0.86 0.89 0.89 0.78 0.63 0.58 0.56 0.52 0.50 0.48 0.49 0.51 0.50 0.46 0.38 0.32 0.31 0.31 0.30 0.30 0.30", "r²SCAN, half a hole": "0.00 0.00 0.00 0.00 0.00 0.01 0.04 0.09 0.18 0.28 0.44 0.64 0.92 1.18 1.08 0.80 0.70 0.76 0.85 0.88 0.91 1.04 1.11 0.96 0.82 0.80 0.74 0.67 0.64 0.64 0.66 0.67 0.65 0.55 0.45 0.41 0.39 0.37 0.36 0.36 0.36", "LAK, whole hole": "0.00 0.00 0.00 0.00 0.00 0.00 0.02 0.06 0.17 0.34 0.55 0.81 1.05 1.11 0.87 0.65 0.63 0.64 0.70 0.80 0.83 0.87 0.88 0.74 0.58 0.55 0.54 0.51 0.49 0.47 0.48 0.50 0.50 0.45 0.37 0.31 0.30 0.30 0.29 0.29 0.29"}, "peaks_in_eV_(and_Mb)": {"r²SCAN, whole hole": "534.5 (1.19), 538.8 (0.90)", "r²SCAN, half a hole": "534.6 (1.20), 538.9 (1.11)", "LAK, whole hole": "534.3 (1.13), 538.8 (0.89), 543.7 (0.50)"}, "edge_eV": {"r²SCAN, whole hole": 532.39, "r²SCAN, half a hole": 532.37, "LAK, whole hole": 532.26}, "mean_energy_eV": {"r²SCAN, whole hole": 538.82, "r²SCAN, half a hole": 539.2, "LAK, whole hole": 538.79}}, "absorption_with_the_defect": {"cross-section_in_Mb_at_every_0.5_eV_from_528_eV": {"r²SCAN, whole hole": "0.00 0.00 0.00 0.00 0.02 0.06 0.17 0.33 0.46 0.55 0.59 0.63 0.72 0.72 0.67 0.64 0.72 0.79 0.70 0.61 0.62 0.61 0.58 0.52 0.49 0.51 0.52 0.47 0.50 0.64 0.71 0.66 0.55 0.46 0.41 0.38 0.38 0.41 0.45 0.46 0.45", "r²SCAN, half a hole": "0.00 0.00 0.00 0.02 0.06 0.14 0.25 0.34 0.44 0.51 0.54 0.64 0.72 0.73 0.68 0.72 0.86 0.92 0.85 0.77 0.71 0.69 0.66 0.60 0.58 0.57 0.51 0.49 0.63 0.82 0.89 0.79 0.63 0.55 0.48 0.45 0.46 0.50 0.55 0.55 0.53", "LAK, whole hole": "0.00 0.00 0.00 0.01 0.03 0.10 0.23 0.39 0.49 0.53 0.54 0.61 0.71 0.69 0.63 0.63 0.72 0.75 0.65 0.59 0.62 0.60 0.54 0.48 0.47 0.50 0.48 0.44 0.51 0.65 0.69 0.63 0.52 0.43 0.39 0.36 0.37 0.40 0.43 0.45 0.44"}, "peaks_in_eV_(and_Mb)": {"r²SCAN, whole hole": "534.2 (0.73), 536.4 (0.79), 540.8 (0.52), 543.0 (0.71)", "r²SCAN, half a hole": "534.2 (0.74), 536.4 (0.92), 542.9 (0.89)", "LAK, whole hole": "534.1 (0.72), 536.3 (0.76), 538.1 (0.62), 540.6 (0.50), 542.9 (0.70)"}, "edge_eV": {"r²SCAN, whole hole": 531.27, "r²SCAN, half a hole": 531.02, "LAK, whole hole": 531.07}, "mean_energy_eV": {"r²SCAN, whole hole": 539.08, "r²SCAN, half a hole": 539.28, "LAK, whole hole": 538.97}}, "change_from_the_perfect_film_eV": {"edge": {"r²SCAN, whole hole": -1.11, "r²SCAN, half a hole": -1.35, "LAK, whole hole": -1.2}, "mean energy": {"r²SCAN, whole hole": 0.26, "r²SCAN, half a hole": 0.08, "LAK, whole hole": 0.18}}, "run_times": ["r²SCAN ground state, with core levels and field gradients, in VASP, 2 runs (153 to 154 atoms): 477 to 622 s each on 16 vCPUs (AMD EPYC, Intel Xeon).", "r²SCAN single point with a core hole, and its absorption at that density, in VASP, 2 runs (153 to 154 atoms): 1,590 to 1,790 s each on 16 vCPUs (AMD EPYC).", "r²SCAN single point with half a core hole, and its absorption at that density, in VASP, 2 runs (153 to 154 atoms): 1,089 to 1,401 s each on 16 vCPUs (AMD EPYC, Intel Xeon).", "LAK single point with a core hole, and its absorption at that density, in VASP, 2 runs (153 to 154 atoms): 1,288 to 1,844 s each on 16 vCPUs (AMD EPYC, Intel Xeon).", "LAK ground state, with core levels and field gradients, in VASP, 2 runs (153 to 154 atoms): 399 to 521 s each on 16 vCPUs (AMD EPYC, Intel Xeon)."]}